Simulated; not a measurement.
{"reaction": "[Ce(H₂O)₈]³⁺ + Br⁻ ⇌ [CeBr(H₂O)₈]²⁺", "what": "Binding of Br⁻, to give Ce(III) with 1 × bromide, at a net charge of +2", "ligand": {"name": "bromide", "as_a_neutral_molecule": "HBr", "SMILES_without_its_movable_protons,_and_with_its_donors_numbered": "[Br-:1]"}, "about": "An equilibrium in water at 25 °C and infinite dilution, of the sort that decides what wet etches, cleans and polishes dissolve and keep in solution. A complex here has one central atom, and is given in its lowest form found, with whatever number of bound waters that has. Ions and ligands are crossed to fill series, so many of these species would really precipitate, polymerise or react further, or form too slowly to be seen, and none of that is considered.", "series": ["Binding of Br⁻, to give M(III) with 1 × bromide, at a net charge of +2", "Binding of L, with a charge of −1, to give Ce(III) with 1 × L, at a net charge of +2", "Binding of Br⁻, to give Ce(III) with n × bromide, at a net charge of +3 − n"], "method": {"solvent": "There are two models of the water, both inside a continuum. The fuller one gives each solute 12 explicit outer waters, beyond any that are bound to its centre. The other has no outer waters. The continuum has no hydrogen bonds, and hydrates small or highly charged ions too weakly, so without outer waters a reaction that neutralises charge is often too favourable by many powers of ten.", "structures": "The learned potential OrbMol-v2, with a cheap continuum and corrections from DFT, searched the number of bound waters, the donors, the protons' places, the shape and the conformation. The lowest forms were then relaxed in B3LYP-D4 by PySCF, in C-PCM water with SMD's radii, with def2-SVP on H to F, def2-TZVP on heavier atoms (less the main groups' f functions), and diffuse functions on N, chalcogens and halogens. They were ranked by their free energy in ωB97M-V, the main method, less 8 kJ/mol for each bound water, which is our estimate of its gain from outer waters. The lowest was given outer waters, as were any close second and any likely form with one or two more bound waters, which may last only among outer ones. The lowest of those was then taken, by that method and the potential's vibrations, or by DFT's own where those were in doubt. It's used in every method. The model with no outer waters uses the form from which that cluster was begun, which needn't be its own lowest. Except under its clusters, a species is described below as it is with no outer waters.", "outer_waters": "The learned potential searched about 250 arrangements of the outer waters on that form, and B3LYP-D4 relaxed the whole of the likeliest cluster in which the solute keeps its protons and ligands. Its vibrations are from one-sided differences of DFT's forces, less the potential's estimate of their anharmonic error. A solute X has the chemical potential of X(H₂O)₁₂, less that of (H₂O)₁₂ at a twelfth of the liquid's concentration. One minimum so stands for the liquid's many arrangements. Bound waters may come off as it relaxes, which leaves more than 12 outer ones, and those further ones are subtracted at water's own chemical potential. The solute's conformation isn't searched again among the waters, so it may keep an inner hydrogen bond that they would really open. A free ligand, or an ion with only water's ligands, usually has the mean of two or three independent searches. Any CCSD(T) value with outer waters is ωB97M-V's, plus what CCSD(T) changes in the reaction without them, in which each proton is for this counted as H₃O⁺ less H₂O. There is none if a species has another form among the waters.", "free_energies": "All methods share the terms for nuclear motion: a rigid rotor with B3LYP-D4's unscaled harmonic vibrations, from differences of its forces, with Grimme's free-rotor entropy for modes under about 100 cm⁻¹. Small imaginary wavenumbers, which waters' nearly free turns often give, count as real. The terms include the spin's multiplicity and the symmetry number, which for a complex and its clusters is that of its donors on the nearest ideal polyhedron, halved if it's chiral and its ligand isn't. A linear complex has the whole molecule's, if that is larger. Other forms, conformers and orbital degeneracy aren't counted. Solutes are at 1 mol/L, and water is the pure liquid.", "stand_ins": "So it searched again, with a closed-shell element standing in for the centre, for the forms and outer waters of [Ce(H₂O)₈]³⁺, and for the forms and outer waters of [CeBr(H₂O)₈]²⁺. DFT relaxed both results with the real element, and the second was taken if it was clearly lower or a new form.", "energies": "Final energies are single points by PySCF, in the def2-TZVPD basis with density fitting, in SMD's continuum of water at 25 °C, with SMD18's radii for Br and I and at least 2 Å for each metal. Elements past Kr have def2's scalar-relativistic core potentials, and there is no other relativity, no spin–orbit coupling and no counterpoise correction. The second continuum is C-PCM, with 1.2 times the van der Waals radii (1.32 Å for H, and at least 2.4 Å for metals) and no surface tensions. The values in a vacuum are on the same structures. There most ions with two or more negative charges don't bind their last electrons, which only the basis holds in. Ce has def2-TZVP, with no diffuse functions. Open shells are unrestricted. Several fillings of the centre's open shell were tried where its levels lie close. ", "water": "With outer waters, a water molecule's chemical potential is the step from (H₂O)₁₂ to (H₂O)₁₃, by the means of about 16 searches of each. Without them, it's that of one molecule in the continuum, at 55.34 mol/L.", "properties": "Charges, spins and Wiberg's bond orders are of ωB97M-V's orbitals in SMD, in intrinsic atomic orbitals that are built on the free atoms' Hartree–Fock orbitals. The frontier levels are that calculation's too, where the lowest empty one is often a diffuse state, and the dipole is about the centre of mass.", "tests": "Of 464 species that were searched again with twice the starts, 13 came out over 14 kJ/mol lower with outer waters, which is 2.5 powers of ten in a constant, and 13 as much higher. The largest fall was 25 kJ/mol. Of 925 searches of outer waters on ions that had several, 1 ended over 25 kJ/mol above their middle one, or the lower of two. Such a stray is left out, but wouldn't be noticed in a complex with a ligand, which nearly always has only one. In 189 reactions with no outer waters, ωB97M-V/def2-QZVPPD was 2.9 kJ/mol from the main method on average (4.2% of their free energies' mean size). In 189 reactions with no outer waters, ωB97M-V by Psi4 was 0.9 kJ/mol from the main method on average (1.3% of their free energies' mean size).", "runs": "The runs below include those on rival forms, whose warnings needn't apply to the forms that are used."}, "results": [{"model": "with 12 outer waters", "equation": "[Ce(H₂O)₈]³⁺ + Br⁻ ⇌ [CeBr(H₂O)₈]²⁺", "known_error": "Against 553 binding constants that were measured, or follow from measured constants, ωB97M-V's values with 12 outer waters were 2.5 powers of ten off on average (50% of their mean size), with a mean error of +1.8. The other methods' average misses were: PBE0-D3(BJ) 3.3, r²SCAN-D4 2.9, CCSD(T) 2.5 (on 131). Between like-charged cases that differ only in the ion or the ligand, the 2741 changes were off by 67% of their measured mean size, and 92% of the 1754 of a power of ten or more had the right sign. Within one oxidation state, the 2708 changes were off by 67% of their measured mean size, and 92% of the 1736 of a power of ten or more had the right sign. The check of ωB97M-V, whose marks were 2 powers of ten, 50% and 85%, was missed. For the 270 with a ligand that we class, like this one, as binding by one donor, the mean error was +0.3, with a standard deviation of 1.9. For the 51 with this case's charges, the mean error was +0.3, with a standard deviation of 2.1. For the 12 with this ion, the mean error was +1.8, with a standard deviation of 2.0. For the 9 with this ligand, the mean error was −0.7, with a standard deviation of 1.3.", "scatter": "Independent searches of one solute's outer waters scatter by about 6 kJ/mol, which here is a standard deviation of about 1.4 in the value.", "log₁₀ K of binding": {"ωB97M-V": -3.3, "PBE0-D3(BJ)": -4.7, "r²SCAN-D4": -3.7}, "agreement": "The 3 methods agree in sign, and span 1.4, or 42% of ωB97M-V's value. They share the structures and the model of the water, whose errors aren't in that spread."}, {"model": "with no outer waters", "equation": "[Ce(H₂O)₈]³⁺ + Br⁻ ⇌ [CeBr(H₂O)₈]²⁺", "known_error": "Against 553 binding constants that were measured, or follow from measured constants, ωB97M-V's values with no outer waters were 9.3 powers of ten off on average (185% of their mean size), with a mean error of +9.3. The other methods' average misses were: PBE0-D3(BJ) 10.0, r²SCAN-D4 10.1, LC-ωPBE-D3(BJ) 10.4, CCSD(T) 9.1 (on 188). Between like-charged cases that differ only in the ion or the ligand, the 2741 changes were off by 121% of their measured mean size, and 93% of the 1754 of a power of ten or more had the right sign. Within one oxidation state, the 2708 changes were off by 120% of their measured mean size, and 93% of the 1736 of a power of ten or more had the right sign. The check of ωB97M-V, whose marks were 2 powers of ten, 50% and 85%, was missed. For the 270 with a ligand that we class, like this one, as binding by one donor, the mean error was +6.9, with a standard deviation of 5.1. For the 51 with this case's charges, the mean error was +10.5, with a standard deviation of 5.4. For the 12 with this ion, the mean error was +8.8, with a standard deviation of 4.4. For the 9 with this ligand, the mean error was +8.0, with a standard deviation of 1.6.", "log₁₀ K of binding": {"ωB97M-V": 3.1, "PBE0-D3(BJ)": 2.7, "r²SCAN-D4": 3.9, "LC-ωPBE-D3(BJ)": 2.4}, "agreement": "The 4 methods agree in sign, and span 1.5, or 48% of ωB97M-V's value. They share the structures and the model of the water, whose errors aren't in that spread.", "in_another_continuum": {"ωB97M-V in C-PCM": 8.0}}], "free_energy's_parts_kJ_per_mol": {"ωB97M-V energy in a vacuum": -1185.5, "ωB97M-V SMD solvation": 1139.4, "B3LYP-D4 nuclear motion, with spin and symmetry": 28.7, "total with no outer waters": -17.5, "ωB97M-V change to the model with outer waters": 36.3, "total with 12 outer waters": 18.8}, "species": [{"species": "[Ce(H₂O)₈]³⁺", "spin": "doublet", "spins_tried": ["doublet"], "ωB97M-V_⟨S²⟩": 0.75, "coordination_number": 8, "shape": "square antiprismatic", "bonds_to_the_centre": [{"donor": "H₂O", "B3LYP-D4_lengths_Å": [2.553, 2.557, 2.558, 2.562, 2.57, 2.571, 2.587, 2.587], "ωB97M-V_bond_orders": [0.32, 0.32, 0.32, 0.32, 0.31, 0.31, 0.3, 0.3]}], "ωB97M-V_charges_e": {"Ce": 1.59, "H₂O, on average": 0.18}, "ωB97M-V_spin_on_the_centre": 1.0, "most_positive_proton": {"on": "O", "ωB97M-V_charge_e": 0.432, "B3LYP-D4_bond_length_Å": 0.971}, "ωB97M-V_levels_eV": {"highest filled": -9.406, "lowest empty": 0.148}, "ωB97M-V_dipole_D": 0.64, "ωB97M-V_SMD_solvation_energy_kJ_per_mol": -1853.2, "B3LYP-D4_zero_point_energy_kJ_per_mol": 493.0, "symmetry_number": 8, "searched": {"relaxations by the learned potential": 528, "constitutions ranked by DFT": 22, "forms that DFT began to relax": 13}, "other_forms": [{"form": "[Ce(H₂O)₉]³⁺", "spin": "doublet", "shape": "tricapped trigonal prismatic", "donors": {"H₂O": 9}, "free_energy_above_it_with_no_outer_waters_kJ_per_mol": {"ωB97M-V": -2.5, "PBE0-D3(BJ)": 3.0, "r²SCAN-D4": -5.6, "LC-ωPBE-D3(BJ)": 4.5}}, {"form": "[Ce(H₂O)₇]³⁺", "spin": "doublet", "shape": "capped octahedral", "donors": {"H₂O": 7}, "free_energy_above_it_with_no_outer_waters_kJ_per_mol": {"ωB97M-V": 10.2, "PBE0-D3(BJ)": 6.1, "r²SCAN-D4": 14.4, "LC-ωPBE-D3(BJ)": 4.2}}], "forms_compared_with_outer_waters": {"about": "Each is from its own search, and as DFT left it. ", "forms": [{"form": "[Ce(H₂O)₈]³⁺", "spin": "doublet", "shape": "square antiprismatic", "donors": {"H₂O": 8}}, {"form": "[Ce(H₂O)₉]³⁺", "spin": "doublet", "shape": "capped square antiprismatic", "donors": {"H₂O": 9}}]}, "its_clusters_with_outer_waters": [{"hydrogen_bonds_given_to_the_outer_waters": 15, "hydrogen_bonds_taken_from_them": 6, "ωB97M-V_charge_on_them_e": 0.63, "B3LYP-D4_bonds_to_the_centre_Å": {"H₂O": [2.527, 2.54, 2.597, 2.598, 2.6, 2.601, 2.615, 2.618]}, "ωB97M-V_chemical_potential_less_that_with_no_outer_waters_kJ_per_mol": -4.1}, {"hydrogen_bonds_given_to_the_outer_waters": 15, "hydrogen_bonds_taken_from_them": 2, "ωB97M-V_charge_on_them_e": 0.85, "B3LYP-D4_bonds_to_the_centre_Å": {"H₂O": [2.527, 2.531, 2.538, 2.554, 2.568, 2.568, 2.625, 2.665]}, "ωB97M-V_chemical_potential_less_that_with_no_outer_waters_kJ_per_mol": -20.2}]}, {"species": "Br⁻", "spin": "singlet", "ωB97M-V_most_negative_donor's_charge_e": -1.0, "ωB97M-V_levels_eV": {"highest filled": -8.432, "lowest empty": 1.622}, "ωB97M-V_dipole_D": 0.0, "ωB97M-V_SMD_solvation_energy_kJ_per_mol": -253.0, "B3LYP-D4_zero_point_energy_kJ_per_mol": 0.0, "symmetry_number": 1, "its_clusters_with_outer_waters": [{"hydrogen_bonds_given_to_the_outer_waters": 0, "hydrogen_bonds_taken_from_them": 4, "ωB97M-V_charge_on_them_e": -0.25, "ωB97M-V_chemical_potential_less_that_with_no_outer_waters_kJ_per_mol": -22.8}, {"hydrogen_bonds_given_to_the_outer_waters": 0, "hydrogen_bonds_taken_from_them": 5, "ωB97M-V_charge_on_them_e": -0.27, "ωB97M-V_chemical_potential_less_that_with_no_outer_waters_kJ_per_mol": -19.4}, {"hydrogen_bonds_given_to_the_outer_waters": 0, "hydrogen_bonds_taken_from_them": 4, "ωB97M-V_charge_on_them_e": -0.24, "ωB97M-V_chemical_potential_less_that_with_no_outer_waters_kJ_per_mol": -23.0}]}, {"species": "[CeBr(H₂O)₈]²⁺", "spin": "doublet", "spins_tried": ["doublet"], "ωB97M-V_⟨S²⟩": 0.75, "coordination_number": 9, "shape": "tricapped trigonal prismatic", "bonds_to_the_centre": [{"donor": "Br", "B3LYP-D4_lengths_Å": [3.121], "ωB97M-V_bond_orders": [0.46]}, {"donor": "H₂O", "B3LYP-D4_lengths_Å": [2.582, 2.591, 2.599, 2.605, 2.613, 2.616, 2.616, 2.621], "ωB97M-V_bond_orders": [0.31, 0.3, 0.29, 0.29, 0.29, 0.28, 0.28, 0.28]}], "ωB97M-V_charges_e": {"Ce": 1.41, "Br": -0.68, "H₂O, on average": 0.16}, "ωB97M-V_spin_on_the_centre": 1.01, "most_positive_proton": {"on": "O", "ωB97M-V_charge_e": 0.428, "B3LYP-D4_bond_length_Å": 0.971}, "ωB97M-V_levels_eV": {"highest filled": -9.317, "lowest empty": 0.196}, "ωB97M-V_dipole_D": 19.15, "ωB97M-V_SMD_solvation_energy_kJ_per_mol": -966.9, "B3LYP-D4_zero_point_energy_kJ_per_mol": 499.5, "symmetry_number": 1, "searched": {"relaxations by the learned potential": 528, "constitutions ranked by DFT": 22, "forms that DFT began to relax": 15}, "other_forms": [{"form": "[CeBr(H₂O)₇]²⁺", "spin": "doublet", "shape": "dodecahedral", "donors": {"Br": 1, "H₂O": 7}, "free_energy_above_it_with_no_outer_waters_kJ_per_mol": {"ωB97M-V": 4.1, "PBE0-D3(BJ)": -0.8, "r²SCAN-D4": 5.9, "LC-ωPBE-D3(BJ)": -2.1}}, {"form": "[CeBr(H₂O)₆]²⁺", "spin": "doublet", "shape": "pentagonal bipyramidal", "donors": {"Br": 1, "H₂O": 6}, "free_energy_above_it_with_no_outer_waters_kJ_per_mol": {"ωB97M-V": 19.7, "PBE0-D3(BJ)": 10.1, "r²SCAN-D4": 21.0, "LC-ωPBE-D3(BJ)": 8.4}}], "B3LYP-D4_harmonic_wavenumbers_cm⁻¹": "2 34 53 57 65 72 78 86 90 98 102 102 109 112 113 117 125 130 132 142 144 156 166 181 196 203 213 216 233 240 250 261 265 286 304 311 334 367 388 393 401 403 426 430 435 440 459 491 1556 1557 1561 1561 1563 1565 1567 1568 3708 3723 3745 3753 3757 3758 3759 3760 3809 3812 3824 3834 3834 3838 3840 3841", "B3LYP-D4_atoms_Å": "Ce 0.000 0.000 0.000; Br -2.344 -2.051 0.201; O -2.088 1.055 -1.169; O -1.555 0.841 1.895; O 0.479 -1.293 2.220; O 1.651 0.922 -1.783; O 1.749 -1.873 -0.316; O -0.338 -1.240 -2.285; O 2.090 0.913 1.259; O 0.032 2.614 0.094; H -1.920 1.310 -2.091; H -2.795 0.389 -1.216; H -2.373 0.327 1.992; H -1.839 1.758 1.753; H -0.181 -1.128 2.913; H 0.515 -2.259 2.129; H 1.416 1.787 -2.158; H 1.835 0.352 -2.546; H 2.572 -1.794 0.191; H 2.021 -2.038 -1.233; H -1.143 -1.780 -2.202; H -0.510 -0.633 -3.023; H 2.875 1.062 0.709; H 2.363 0.272 1.935; H -0.458 3.067 -0.611; H 0.914 3.017 0.096", "its_clusters_with_outer_waters": [{"hydrogen_bonds_given_to_the_outer_waters": 11, "hydrogen_bonds_taken_from_them": 4, "ωB97M-V_charge_on_them_e": 0.51, "B3LYP-D4_bonds_to_the_centre_Å": {"Br": [3.283], "H₂O": [2.55, 2.554, 2.562, 2.568, 2.578, 2.668, 2.669, 2.682]}, "ωB97M-V_chemical_potential_less_that_with_no_outer_waters_kJ_per_mol": 2.4}], "the_first_cluster's_B3LYP-D4_atoms_Å": "Ce 0.000 0.000 0.000; Br -2.483 -2.143 0.135; O -2.235 0.945 -1.143; O -1.564 0.759 1.890; O 0.070 -1.621 2.120; O 1.818 0.718 -1.681; O 1.669 -1.923 -0.195; O -0.442 -1.242 -2.319; O 1.855 0.756 1.577; O 0.080 2.560 -0.063; H -2.004 1.023 -2.102; H -2.888 0.227 -1.078; H -2.373 0.233 1.984; H -1.819 1.700 2.096; H -0.197 -1.095 2.891; H -0.694 -2.203 1.947; H 1.547 1.343 -2.396; H 2.293 -0.032 -2.114; H 2.276 -1.907 0.581; H 2.246 -1.883 -0.990; H -1.256 -1.742 -2.124; H -0.718 -0.505 -2.918; H 2.487 1.355 1.121; H 2.390 -0.031 1.840; H -0.790 3.005 -0.195; H 0.724 3.078 -0.605; O 3.044 -1.530 -2.561; H 2.504 -2.047 -3.212; H 3.976 -1.662 -2.786; O 0.573 3.938 2.283; H 1.202 3.537 2.901; H 0.517 3.315 1.520; O 1.901 4.202 -1.328; H 1.725 4.948 -0.703; H 2.643 3.695 -0.932; O 1.301 6.046 0.619; H 2.051 6.558 0.957; H 1.103 5.382 1.321; O 2.456 -3.145 4.147; H 1.780 -2.711 4.693; H 3.163 -3.374 4.771; O 3.469 2.244 -0.147; H 3.020 1.633 -0.784; H 4.416 2.054 -0.216; O 3.234 -1.576 2.049; H 2.993 -2.132 2.832; H 4.201 -1.582 1.999; O -2.184 3.329 2.443; H -2.406 3.566 1.517; H -1.264 3.652 2.557; O 1.019 2.681 -3.432; H 1.555 2.846 -4.222; H 1.264 3.382 -2.783; O -1.176 1.049 -3.626; H -1.637 1.147 -4.472; H -0.439 1.705 -3.625; O -2.506 3.511 -0.305; H -2.665 2.608 -0.668; H -2.796 4.138 -0.984; O 1.148 -2.822 -3.973; H 0.991 -2.560 -4.893; H 0.502 -2.300 -3.442"}], "run_times": ["a search by a learned potential (OrbMol-v2, with a cheap continuum), with single points by B3LYP-D4 in C-PCM water in PySCF, 3 runs (3 to 31 atoms): 18 to 904 s each on 8 vCPUs (AMD EPYC).", "relaxation of the likeliest forms by B3LYP-D4 in C-PCM water, in PySCF, 6 runs (23 to 31 atoms): 551 to 2,120 s each on 16 vCPUs (AMD EPYC, Intel Xeon).", "a search by a learned potential (OrbMol-v2, with a cheap continuum), with single points and forces by B3LYP-D4 in C-PCM water in PySCF, 2 runs (29 to 31 atoms): 680 to 946 s each on 8 vCPUs (AMD EPYC).", "a search by a learned potential (OrbMol-v2, with a cheap continuum and a closed-shell stand-in for the centre), with single points by B3LYP-D4 in C-PCM water in PySCF, 2 runs (28 to 29 atoms): 506 to 675 s each on 8 vCPUs (AMD EPYC, Intel Xeon).", "a search by a learned potential (OrbMol-v2, with a cheap continuum and a closed-shell stand-in for the centre), with single points and forces by B3LYP-D4 in C-PCM water in PySCF, 2 runs (28 to 29 atoms): 740 to 1,047 s each on 8 vCPUs (AMD EPYC).", "relaxation of the likeliest forms by B3LYP-D4 in C-PCM water, in PySCF (19 atoms): 372 s on 8 vCPUs (AMD EPYC).", "relaxation of the likeliest forms by B3LYP-D4 in C-PCM water, in PySCF (3 atoms): 17 s on 4 vCPUs (AMD EPYC).", "vibrations by B3LYP-D4 in C-PCM water, in PySCF (3 atoms): 5 s on 4 vCPUs (AMD EPYC).", "def2-TZVPD single points in PySCF, in four functionals in SMD water, and in ωB97M-V also in C-PCM and a vacuum, 7 runs (1 to 25 atoms): 11 to 1,371 s each on 4 vCPUs (AMD EPYC, Intel Xeon).", "def2-TZVPD single points in PySCF, in four functionals in SMD water, and in ωB97M-V also in C-PCM and a vacuum, 5 runs (26 to 28 atoms): 748 to 1,331 s each on 8 vCPUs (AMD EPYC, Intel Xeon).", "vibrations by B3LYP-D4 in C-PCM water, in PySCF, 3 runs (26 to 28 atoms): 1,016 to 1,240 s each on 32 vCPUs (AMD EPYC, Intel Xeon).", "vibrations by B3LYP-D4 in C-PCM water, in PySCF, 4 runs (20 to 25 atoms): 736 to 1,417 s each on 16 vCPUs (AMD EPYC).", "a search of outer waters by a learned potential (OrbMol-v2, with a cheap continuum), 8 runs (37 to 64 atoms): 426 to 1,706 s each on 32 vCPUs (AMD EPYC, Intel Xeon).", "relaxation with outer waters by B3LYP-D4 in C-PCM water, in PySCF, 10 runs (61 to 64 atoms): 1,302 to 2,666 s each on 32 vCPUs (AMD EPYC, Intel Xeon).", "a search of outer waters by a learned potential (OrbMol-v2, with a cheap continuum), with a closed-shell stand-in for the centre, 5 runs (61 to 64 atoms): 1,390 to 2,475 s each on 32 vCPUs (AMD EPYC, Intel Xeon).", "def2-TZVPD single points in PySCF, in three functionals in SMD water, 5 runs (61 to 64 atoms): 1,253 to 1,954 s each on 32 vCPUs (AMD EPYC, Intel Xeon).", "vibrations with outer waters by B3LYP-D4 in C-PCM water, in PySCF, 19 runs (37 to 62 atoms): 790 to 4,718 s each on 32 vCPUs (AMD EPYC, Intel Xeon).", "single point by B3LYP-D4 in C-PCM water, in PySCF (1 atoms): 13 s on 4 vCPUs (AMD EPYC).", "relaxation with outer waters by B3LYP-D4 in C-PCM water, in PySCF, 3 runs (37 atoms): 309 to 461 s each on 16 vCPUs (AMD EPYC).", "def2-TZVPD single points in PySCF, in three functionals in SMD water, 3 runs (37 atoms): 606 to 923 s each on 8 vCPUs (AMD EPYC)."]}